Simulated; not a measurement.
{"series": "H2* + Cl* → HCl* + H* on CsCl-type RuSi(110)", "what_changes": "the layer that covers the face", "about": "These values are gathered from the members' own records, and the series may have further members that aren't given here. A pair of members is compared in the methods that have both. The methods disagree on it if two put it in opposite orders, each by more than any stated margin, and it's otherwise too close to tell if one is within that margin. Signs are counted likewise. A percentage is null where the mean size is within the margin. Agreement between methods doesn't show that they're right.", "quantities": [{"quantity": "the top above the reactants, in eV", "methods_and_checks": ["Plane-wave PAW DFT. rev-vdW-DF2 made the structures and vibrations, from starts that learned potentials proposed, and r²SCAN+rVV10, optB88-vdW and RPBE are single points on those structures. optB88-vdW is close kin to rev-vdW-DF2, so their agreement shows little. RPBE has no dispersion, so it binds large fragments too weakly, to the slab and to each other. A star marks what is adsorbed. Energies are electronic, with no zero-point energy unless they say so. PET-MAD ran with D3 dispersion. A covered cell keeps its whole layer, and no barrier to getting through that is counted. Against 15 barriers of small molecules on Ru, Rh, Ir and NiAl, derived from measurements (three are those of functionals that match molecular beams, one of them RPBE), the mean absolute error was 0.41 eV (46% of the mean size) in rev-vdW-DF2, 0.50 (55%) in r²SCAN+rVV10, 0.35 (39%) in optB88-vdW and 0.16 (18%) in RPBE. On average rev-vdW-DF2 put the 7 from the gas 0.56 eV (77%) too low, the 5 splittings on the surface 0.29 eV (31%) too low and the 3 recombinations 0.28 eV (22%) too high. In rev-vdW-DF2, 29 differences between them of over 0.2 eV (0.87 on average) were 58% off, and 86% had the right sign. So rev-vdW-DF2 missed our pass mark (0.2 eV and 25%, with differences under 50% off and 85% right in sign). RPBE met it. Trends between faces are barely tested. No measured case had a halogen, a precursor or a large ligand, or was on Mo or a silicide. That check is of clean faces. Among spectators only two values were checked, water's binding among O on Ru and CO's barrier to burning among O on Rh (with 0.44 of a layer, against the measured 0.5), and the mean absolute error was 0.18 eV (20% of the mean size) in rev-vdW-DF2, 0.33 (37%) in r²SCAN+rVV10, 0.18 (21%) in optB88-vdW and 0.27 (30%) in RPBE. These are too few for a pass."], "members": [{"member": "none", "rev-vdW-DF2": 0.76, "r²SCAN+rVV10": 0.84, "optB88-vdW": 0.74, "RPBE": 0.72}, {"member": "Cl*, 8 in the cell, or 8.2 a nm²", "note": "Its own record lists doubts. ", "rev-vdW-DF2": 1.0, "r²SCAN+rVV10": 1.12, "optB88-vdW": 1.05, "RPBE": 1.02}], "agreement": {"margin": 0.05, "all methods but RPBE": {"on_each_member's_sign": {"agree": 2, "disagree": 0}, "on_each_pair's_order": {"agree": 1, "disagree": 0}}, "all methods": {"on_each_member's_sign": {"agree": 2, "disagree": 0}, "on_each_pair's_order": {"agree": 1, "disagree": 0}}, "r²SCAN+rVV10 against rev-vdW-DF2": {"on_each_member's_sign": {"agree": 2, "disagree": 0}, "on_each_pair's_order": {"agree": 1, "disagree": 0}, "mean_difference": 0.1, "mean_absolute_difference_as_percent_of_the_mean_size": 11.4, "mean_absolute_difference_in_changes_between_members_as_percent_of_their_mean_size": 16.7}, "optB88-vdW against rev-vdW-DF2": {"on_each_member's_sign": {"agree": 2, "disagree": 0}, "on_each_pair's_order": {"agree": 1, "disagree": 0}, "mean_difference": 0.015, "mean_absolute_difference_as_percent_of_the_mean_size": 4.0, "mean_absolute_difference_in_changes_between_members_as_percent_of_their_mean_size": 29.2}, "RPBE against rev-vdW-DF2": {"on_each_member's_sign": {"agree": 2, "disagree": 0}, "on_each_pair's_order": {"agree": 1, "disagree": 0}, "mean_difference": -0.01, "mean_absolute_difference_as_percent_of_the_mean_size": 3.4, "mean_absolute_difference_in_changes_between_members_as_percent_of_their_mean_size": 25.0}}}]}